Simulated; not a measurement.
{"formula": "Ta3Nb4W", "space_group": "P4/mmm", "property": "Bader charges", "method": {"name": "r²SCAN, with Bader's analysis of the density", "program": "our DFT code", "known_error": "In our tests on over 100 crystals, our DFT code's and VASP's mean charges of an element differed by 0.01 e in the median, and by about 0.3 e at most, in perchlorates, where our DFT code's match a calculation with all the electrons."}, "notes": ["Sites are numbered by element in the order of the structure's list, and are given only where an element's atoms differ by 0.05 e or more.", "A Bader charge is not an oxidation state: in a salt it's usually smaller, and in an alloy it also counts how the atoms share the space.", "Our own script averages the atoms' charges, and gives any maximum of the density on a bond between two like atoms of a non-metal or metalloid to those atoms.", "Electrons between the atoms, as in an electride, count as an atom's unless the density has a maximum there.", "The values leave out spin–orbit coupling."], "structure": {"cell": {"a": 4.641, "c": 6.57}, "sites": [["Ta", "1a", 0, 0, 0], ["Ta", "1b", 0, 0, 0.5], ["Ta", "1c", 0.5, 0.5, 0], ["Nb", "4i", 0, 0.5, 0.2546], ["W", "1d", 0.5, 0.5, 0.5]], "relaxed_in": "r²SCAN", "starting_structure": "a calculated one from the Alexandria database"}, "values": {"mean_charges_e": {"Ta": -0.04, "Nb": 0.26, "W": -0.92}, "charges_of_unlike_sites_e": {"Ta1": -0.09, "Ta2": 0.04, "Ta3": -0.05}, "mean_basin_volumes_Å3": {"Ta": 18.3, "Nb": 16.4, "W": 20.9}}, "ground_state": {"method": "r²SCAN", "program": "our DFT code", "energy_above_hull_meV_per_atom": 32, "magnetic_order": "none"}, "run_times": {"this_property": ["Our DFT code, r²SCAN single point with Bader charges (8 atoms, 640 k-points): 31 s on 4 vCPUs (AMD EPYC)."]}}